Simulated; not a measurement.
{"guest": "W", "face": "CsCl-type RuSi(110)", "about": "W in place of Si, from the face inwards. That bears on whether it gathers at the face of a growing film of RuSi, or is buried in it. The face was cut from the crystal with a = 2.93 Å, with Ru and Si outermost.", "method": "Plane-wave PAW DFT in VASP 6.6.1, with its usual datasets at 450 eV. rev-vdW-DF2 made the structures, from the proposals of the learned potential PET-MAD. RPBE, BEEF-vdW and r²SCAN+rVV10 are single points on those, with all lengths scaled to each one's own lattice. The face is an ideal one, in a small cell with no other defect, and energies are electronic unless they say otherwise. The slab is Ru36Si36, 10.4 Å thick with its lowest 24 atoms held, in a cell of 0.73 nm² by 23.9 Å. Its k-mesh is 3×3 for structures and 4×4 shifted for energies, which are extrapolated from a Gaussian smearing of 0.2 eV, and have a dipole correction. The slab's runs have no spin, and each state was tested for a magnet from one start in rev-vdW-DF2. Against rev-vdW-DF2's, lengths are +0.6% in RPBE, +0.3% in BEEF-vdW, -0.6% in r²SCAN+rVV10. The guest is counted from solid W, and the atom that it replaces from solid Si, which needn't be in equilibrium with this compound.", "search": "One Si atom was replaced in each of 3 of its planes. At each site, PET-MAD relaxed 32 starts up to 1.5 Å off the site, and DFT the lowest one or two that stayed within 2.4 Å of it and left the other atoms on theirs. Any structure in which whole planes of the film had slid was set aside, even if lower, since these values are for the unfaulted film. The guest may be lower between the atoms, on top of the face, or where a neighbour has filled the site, none of which is sought here, and nor is any barrier.", "known_errors": ["Our check against measurements, mostly quoted ones, had only lone atoms in pure metals, with no halogen and only two on a lattice site. It added the interstitials' zero-point energies. For the deepest H's energy against the enthalpy of solution in the bulk, in 14 cases (H), rev-vdW-DF2 was off by a mean 0.11 eV (24% of their mean size), and by 21% in the changes between them, which met our mark. The first figure is 42% in RPBE, 52% in BEEF-vdW and 23% in r²SCAN+rVV10. For the face's state against the deepest, beside the enthalpy of segregation, in 15 cases (C, S, Si and H), rev-vdW-DF2 was off by a mean 0.29 eV (23% of their mean size), and by 56% in the changes between them, which missed our mark. The first figure is 25% in RPBE, 25% in BEEF-vdW and 30% in r²SCAN+rVV10. Those on a lattice site were off by 0.70 eV (50%) and 0.75 eV (79%), against measurements that we had marked beforehand as weak.", "In random samples, the differences between a case's states and tops moved by a mean 0.01 eV (1% of their mean size) and at most 0.10 eV, in 174 cases, with two more k-points each way in rev-vdW-DF2. Lone atoms' formation energies then moved by a mean 0.01 eV (1% of their mean size) and at most 0.14 eV, in 171 cases. The Bader charges' grid wasn't tested.", "Our DFT code, a second code with its own datasets, differed on the energies between states and tops by a mean 0.02 eV (1% of their mean size) and at most 0.14 eV, in 122 cases, and in r²SCAN+rVV10 by a mean 0.02 eV (1% of their mean size) and at most 0.15 eV, in 122 cases. It didn't repeat the formation energies.", "On lattice sites, a larger slab moved those differences in rev-vdW-DF2 by a mean 0.11 eV (13% of their mean size) and at most 0.53 eV, in 18 cases, and the formation energies by a mean 0.09 eV (5% of their mean size) and at most 0.59 eV, in 20 cases.", "Between the atoms, a larger slab moved those differences in rev-vdW-DF2 by a mean 0.08 eV (4% of their mean size) and at most 0.37 eV, in 9 cases, and the formation energies by a mean 0.05 eV (4% of their mean size) and at most 0.20 eV, in 9 cases.", "With three times the starts, on the same potential, 1 of 119 states and 1 of 15 tops were new or over 0.05 eV lower."], "sites": [{"site_under_the_outermost_atoms_Å": 0.0, "the_guest_lies": "in the site", "formation_energy_eV": {"rev-vdW-DF2": 2.04, "RPBE": 2.0, "BEEF-vdW": 2.07, "r²SCAN+rVV10": 2.2, "range": "0.20 eV, 10% of their mean size", "signs": "agree"}, "energy_over_that_at_4.2_Å_eV": {"rev-vdW-DF2": -0.03, "RPBE": -0.08, "BEEF-vdW": -0.06, "r²SCAN+rVV10": -0.05, "range": "0.05 eV, of values near zero", "signs": "too near zero to tell"}, "in_rev-vdW-DF2": {"move_off_the_site_Å": 0.0, "height_over_the_clean_face's_outermost_atoms_Å": 0.0, "nearest_neighbours_Å": {"Ru": [2.61, 2.61, 2.61, 2.61, 2.61, 2.61], "Si": [2.81, 2.81, 2.96, 2.96]}, "bader_charge_e": 0.76, "largest_move_of_a_film_atom_Å": 0.18, "it_and_its_neighbours_Å": "W 0.00 0.00 0.00; Ru -0.50 1.37 -2.16; Ru 0.50 -1.37 -2.16; Ru 1.49 2.13 -0.17; Ru -1.49 -2.13 -0.17; Ru -2.52 0.67 -0.15; Ru 2.52 -0.67 -0.15; Si 0.96 -2.64 0.13; Si -0.96 2.64 0.13; Si -1.98 -0.71 -2.09; Si 1.98 0.70 -2.09"}}, {"site_under_the_outermost_atoms_Å": 2.1, "the_guest_lies": "in the site", "formation_energy_eV": {"rev-vdW-DF2": 1.52, "RPBE": 1.53, "BEEF-vdW": 1.59, "r²SCAN+rVV10": 1.68, "range": "0.16 eV, 10% of their mean size", "signs": "agree"}, "energy_over_that_at_4.2_Å_eV": {"rev-vdW-DF2": -0.55, "RPBE": -0.55, "BEEF-vdW": -0.55, "r²SCAN+rVV10": -0.57, "range": "0.02 eV, 4% of their mean size", "signs": "agree"}, "in_rev-vdW-DF2": {"move_off_the_site_Å": 0.11, "height_over_the_clean_face's_outermost_atoms_Å": -2.0, "nearest_neighbours_Å": {"Ru": [2.47, 2.47, 2.58, 2.58, 2.59, 2.59, 2.7, 2.7], "Si": [2.89, 2.89, 2.94, 2.94, 3.0, 3.01]}, "bader_charge_e": 0.98, "largest_move_of_a_film_atom_Å": 0.13, "it_and_its_neighbours_Å": "W 0.00 0.00 -2.00; Ru 0.52 -1.45 -0.07; Ru -0.52 1.45 -0.07; Ru -1.48 -2.11 -2.19; Ru 1.48 2.11 -2.19; Ru 2.48 -0.70 -2.19; Ru -2.48 0.70 -2.19; Ru -0.50 1.40 -4.25; Ru 0.50 -1.40 -4.25; Si 1.94 0.68 0.03; Si -1.94 -0.68 0.03; Si 0.98 -2.76 -2.11; Si -0.98 2.77 -2.11; Si 1.93 0.68 -4.19; Si -1.93 -0.68 -4.19"}}, {"site_under_the_outermost_atoms_Å": 4.2, "the_guest_lies": "in the site", "formation_energy_eV": {"rev-vdW-DF2": 2.07, "RPBE": 2.08, "BEEF-vdW": 2.14, "r²SCAN+rVV10": 2.25, "range": "0.18 eV, 8% of their mean size", "signs": "agree"}, "in_rev-vdW-DF2": {"move_off_the_site_Å": 0.08, "height_over_the_clean_face's_outermost_atoms_Å": -4.14, "nearest_neighbours_Å": {"Ru": [2.51, 2.51, 2.58, 2.58, 2.58, 2.58, 2.64, 2.64], "Si": [2.94, 2.94, 2.94, 2.94, 2.98, 2.98]}, "bader_charge_e": 0.96, "largest_move_of_a_film_atom_Å": 0.14, "it_and_its_neighbours_Å": "W 0.00 0.00 -4.14; Ru -0.51 1.43 -2.13; Ru 0.51 -1.43 -2.13; Ru 2.48 -0.70 -4.23; Ru 1.49 2.10 -4.24; Ru -1.49 -2.11 -4.24; Ru -2.48 0.70 -4.23; Ru -0.49 1.40 -6.32; Ru 0.49 -1.40 -6.32; Si -0.98 2.77 -4.19; Si 0.98 -2.77 -4.19; Si -1.96 -0.69 -2.06; Si 1.96 0.69 -2.06; Si -1.95 -0.69 -6.29; Si 1.95 0.69 -6.29"}}], "run_times": ["rev-vdW-DF2 single points on a crystal at several volumes in VASP, 3 runs (1 to 2 atoms): 370 to 403 s each on 16 vCPUs (AMD EPYC).", "RPBE single points on a crystal at several volumes in VASP, 3 runs (1 to 2 atoms): 21 to 31 s each on 16 vCPUs (AMD EPYC).", "BEEF-vdW single points on a crystal at several volumes in VASP, 3 runs (1 to 2 atoms): 228 to 431 s each on 16 vCPUs (AMD EPYC, Intel Xeon).", "r²SCAN+rVV10 single points on a crystal at several volumes in VASP, 3 runs (1 to 2 atoms): 89 to 367 s each on 16 vCPUs (AMD EPYC).", "a search with the learned potential PET-MAD, 4 runs (72 atoms): 36 to 60 s each on 16 vCPUs (AMD EPYC, Intel Xeon).", "rev-vdW-DF2 relaxation of a slab in VASP, with the learned potential PET-MAD choosing the steps, 5 runs (72 atoms): 945 to 1,193 s each on 16 vCPUs (AMD EPYC, Intel Xeon).", "rev-vdW-DF2 single point on a slab in VASP, with Bader's charges by critic2, 4 runs (72 atoms): 656 to 1,193 s each on 16 vCPUs (AMD EPYC, Intel Xeon).", "RPBE, BEEF-vdW and r²SCAN+rVV10 single points on a slab in VASP, 4 runs (72 atoms): 2,059 to 4,431 s each on 16 vCPUs (AMD EPYC, Intel Xeon).", "rev-vdW-DF2 test for spin in VASP, 4 runs (72 atoms): 1,351 to 4,299 s each on 16 vCPUs (AMD EPYC, Intel Xeon)."]}